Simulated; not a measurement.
{"formula": "Sc2MgZr", "space_group": "R3m", "property": "relaxed structure and formation energy", "method": {"name": "r²SCAN", "program": "dft", "known_error": "On alloys and other crystals with few anions or none in our tests, it missed measured formation enthalpies by 0.05 eV per atom and volumes by 1.5% on average. Its competing phases and elements may have used any of our builds. Put on one zero, their energies agreed within 0.13 meV per atom in nine of ten, but about one magnetic run in fifty ended in another state."}, "notes": ["A learned potential took the relaxation's first steps, and DFT finished it. No distortion of lower symmetry was looked for, except any that an order of spins or orbitals brings, so the crystal may be unstable against one.", "The hull is built from a list of measured and predicted phases of these elements, in the same method. Most of those were relaxed by a learned potential and then loosely by DFT, which in a few left the potential's cell as it was.", "In our tests the cohesive energies of 22 transition metals missed by 0.4 eV per atom on average, and a compound carries its elements' errors in proportion.", "The states at the Fermi level are averaged over about 0.1 eV.", "A label such as Sc1 counts that element's sites, in the structure's order.", "The formation energy is relative to hcp Sc (ferromagnetic in r²SCAN, unlike the real metal; the moments lower that metal by about 40 meV per Sc atom), hcp Mg and ω-Zr (lower in r²SCAN than its usual form)."], "caution": "Some of these results are doubtful; see the notes after them.", "structure": {"cell": {"a": 3.241, "c": 31.798}, "sites": [["Sc", "3a", 0, 0, 0], ["Sc", "3a", 0, 0, 0.172], ["Mg", "3a", 0, 0, 0.4194], ["Zr", "3a", 0, 0, 0.5858]], "relaxed_in": "r²SCAN", "before_relaxation": {"source": "a calculated one from the Alexandria database", "space_group": "R3m", "cell": {"a": 3.23, "c": 31.699}, "sites": [["Sc", "3a", 0, 0, 0], ["Sc", "3a", 0, 0, 0.1727], ["Mg", "3a", 0, 0, 0.42], ["Zr", "3a", 0, 0, 0.5863]]}}, "values": {"formation_energy_eV_per_atom": 0.037, "energy_above_hull_meV_per_atom": 68, "cohesive_energy_eV_per_atom": 3.83, "band_gap_eV": 0.0, "states_at_fermi_level_per_eV_per_atom": 0.83, "unenhanced_sommerfeld_coefficient_mJ_per_K2_per_mol_of_atoms": 1.95, "density_g_per_cm3": 3.54, "volume_Å3_per_atom": 24.11, "magnetic_order": "ferrimagnetic", "kind_of_order_is_decided_in_this_method": false, "net_moment_μB_per_formula_unit": 0.13, "dimensions_of_bonding": 3, "is_polar": true, "nearest_neighbours_Å": {"Sc–Zr": 3.17, "Mg–Mg": 3.24}, "neighbours": {"Sc1": "3 Zr at 3.18 Å, 6 Sc at 3.24 Å and 3 Mg at 3.32 Å [cuboctahedron]", "Sc2": "3 Zr at 3.17 Å, 6 Sc at 3.24 Å and 3 Mg at 3.31 Å [anticuboctahedron]", "Mg": "6 Mg at 3.24 Å and 6 Sc (3 at 3.31 and 3 at 3.32 Å) [anticuboctahedron]", "Zr": "6 Sc (3 at 3.17 and 3 at 3.18 Å) and 6 Zr at 3.24 Å [cuboctahedron]"}, "lowest_mixture_of_other_formulas": [{"formula": "ScMg2Zr", "space_group": "P4mm", "share_of_atoms": 0.5, "formation_energy_eV_per_atom": -0.057, "structure_is_from": "Alexandria"}, {"formula": "Sc", "share_of_atoms": 0.359}, {"formula": "ScZr8", "space_group": "P6/mmm", "share_of_atoms": 0.141, "formation_energy_eV_per_atom": -0.02, "structure_is_by_analogy": true}], "energy_above_that_mixture_meV_per_atom": 68}, "notes_on_the_results": {"notes": ["Another order lies about as low in the rougher runs, and the net moment is small, so the kind of order isn't decided.", "Another structure of this formula, one from OQMD in space group P4/mmm, lies 68 meV per atom below the crystal. That structure has a formation energy of −0.032 eV per atom and 23.8 Å³ per atom, and is listed with 4 atoms in its primitive cell. On its own mesh of k-points, that structure's gap is zero in r²SCAN.", "DFT often gives a metal weak moments that the real one lacks, so this one's may not be real."]}, "run_times": {"relaxation_and_ground_state": ["The learned potential PET-MAD, first guess at the structure, which DFT may not use (4 atoms): 11 s on 4 vCPUs (AMD EPYC).", "r²SCAN single point, 7 runs: from 10 s (4 atoms, 432 k-points, light settings) to 80 s (8 atoms, 256 k-points, spin-polarised, light settings) on 4 vCPUs (Intel Xeon), summing to 4.4 min.", "r²SCAN single point, 5 runs (8 atoms, spin-polarised): from 50 s (256 k-points, light settings) to 91 s (1,323 k-points) on 16 vCPUs (Intel Xeon), summing to 5.7 min.", "r²SCAN relaxation (4 atoms, 432 k-points, spin-polarised, 6 steps): 2.1 min on 4 vCPUs (Intel Xeon).", "r²SCAN relaxation, 2 runs (4 atoms, spin-polarised, 3 steps): 45 s (2,000 k-points) and 62 s (2,646 k-points) on 16 vCPUs (Intel Xeon).", "r²SCAN single point with band energies (4 atoms, 2,646 k-points, bands at 208 k-points, spin-polarised): 58 s on 16 vCPUs (Intel Xeon).", "Together these used 2.7 vCPU-hours."]}}